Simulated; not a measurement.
{"series": "Wet etching of Hf(OH)₃–OHf(OH)₃, with 1 further water molecule", "what_changes": "the etchant", "about": "These values are gathered from the members' own records, and the series may have further members that aren't given here. A pair of members is compared in the methods that have both. The methods disagree on it if two put it in opposite orders, each by more than any stated margin, and it's otherwise too close to tell if one is within that margin. Signs are counted likewise. A percentage is null where the mean size is within the margin. Agreement between methods doesn't show that they're right.", "quantities": [{"quantity": "the free-energy barrier at 25 °C, in kJ/mol, as the largest rise from the separate reactants, their complex or an intermediate", "methods_and_checks": ["Each cluster is a free molecule, whose name gives the bond that breaks after a dash, or as atoms 1 and 2 of its SMILES, and one step's rate isn't a film's etch rate. The functionals' values are def2-TZVPD single points by PySCF 2.15.1, in SMD water unless another continuum is named, on B3LYP-D4's structures, which a learned potential proposed, and with B3LYP-D4's vibrations. Any CCSD(T) is Psi4 1.11's DLPNO, with MP2's correction to the basis limit and ωB97M-V's solvation. The separate reactants are the cluster alone, and the etchant with its waters, each at 1 mol/L but for water, which is pure. Every method's barrier is along the path whose top is the lowest found by ωB97M-V, though it may start from a minimum beside that path, and every method's highest free energy is on that same path, which needn't be the lowest by the other methods. These calculations missed their check against measurements. ωB97M-V's barriers are 13 kJ/mol (17%) off on average for molecules in water, and order 49 of 53 clearly different pairs rightly, but its differences are about as far off as the measured ones are large. Against films' etch rates it's 27 kJ/mol (30%) off for Si, Ge and their compounds, and 44 (54%) too low for metals' oxides. It orders only 24 of 35 clear pairs of films rightly, and wrongly makes nitride faster than silica in dilute HF, and Ge slower than Si in H₂O₂.", "A metal starts with at most four neighbours here, fewer than it has in many solids, and so may react far more easily than its film. Its levels include its uptake of water, which is taken to be fast, so they aren't like for like with a nonmetal's. It can take up only the case's own few waters, which it shares with any second metal, so it may still have too few.", {"for": ["OH⁻", "H₃O⁺ (hydrolysis)", "F⁻", "HF₂⁻"], "about": "The continuum alone hydrates a small ion too weakly, so with few waters the separate reactants lie too high, by tens of kJ/mol where there are none, and the levels above them are too low. The barrier can still be much higher, with so little water to carry a proton or hydrate the group that leaves."}, {"for": ["OH⁻", "H₃O⁺ (hydrolysis)"], "about": "Water's own path also runs in such a bath, so a barrier above water's doesn't mean that this etchant slows the step."}], "members": [{"member": "water", "note": "Hydrolysis.", "ωB97M-V": 46.1, "PBE0-D3(BJ)": 37.4, "r²SCAN-D4": 41.9, "LC-ωPBE-D3(BJ)": 46.0, "ωB97M-V in C-PCM": 67.1}, {"member": "OH⁻", "note": "Hydrolysis.", "ωB97M-V": 59.3, "PBE0-D3(BJ)": 48.5, "r²SCAN-D4": 51.5, "LC-ωPBE-D3(BJ)": 58.0, "ωB97M-V in C-PCM": 77.8}, {"member": "H₃O⁺ (hydrolysis)", "note": "Hydrolysis.", "ωB97M-V": 60.8, "PBE0-D3(BJ)": 53.7, "r²SCAN-D4": 56.0, "LC-ωPBE-D3(BJ)": 57.1, "ωB97M-V in C-PCM": 81.5}, {"member": "HF", "note": "Binding first.", "ωB97M-V": 68.1, "PBE0-D3(BJ)": 61.6, "r²SCAN-D4": 64.4, "LC-ωPBE-D3(BJ)": 66.7, "ωB97M-V in C-PCM": 77.7}, {"member": "F⁻", "note": "Binding first.", "ωB97M-V": 64.2, "PBE0-D3(BJ)": 60.5, "r²SCAN-D4": 60.0, "LC-ωPBE-D3(BJ)": 64.5, "ωB97M-V in C-PCM": 78.5}, {"member": "HF₂⁻", "note": "Binding first.", "ωB97M-V": 63.0, "PBE0-D3(BJ)": 54.7, "r²SCAN-D4": 55.9, "LC-ωPBE-D3(BJ)": 62.2, "ωB97M-V in C-PCM": 74.5}, {"member": "H₃PO₄", "note": "Binding first.", "ωB97M-V": 59.7, "PBE0-D3(BJ)": 51.8, "r²SCAN-D4": 53.2, "LC-ωPBE-D3(BJ)": 54.9, "ωB97M-V in C-PCM": 86.5}], "agreement": {"margin": 4.0, "all methods": {"on_each_member's_sign": {"agree": 7, "disagree": 0}, "on_each_pair's_order": {"agree": 6, "disagree": 4, "too_close_to_tell": 11}}, "PBE0-D3(BJ) against ωB97M-V": {"on_each_member's_sign": {"agree": 7, "disagree": 0}, "on_each_pair's_order": {"agree": 12, "disagree": 0, "too_close_to_tell": 9}, "mean_difference": -7.57, "mean_absolute_difference_as_percent_of_the_mean_size": 12.6, "mean_absolute_difference_in_changes_between_members_as_percent_of_their_mean_size": 34.0}, "r²SCAN-D4 against ωB97M-V": {"on_each_member's_sign": {"agree": 7, "disagree": 0}, "on_each_pair's_order": {"agree": 12, "disagree": 0, "too_close_to_tell": 9}, "mean_difference": -5.47, "mean_absolute_difference_as_percent_of_the_mean_size": 9.1, "mean_absolute_difference_in_changes_between_members_as_percent_of_their_mean_size": 25.8}, "LC-ωPBE-D3(BJ) against ωB97M-V": {"on_each_member's_sign": {"agree": 7, "disagree": 0}, "on_each_pair's_order": {"agree": 12, "disagree": 0, "too_close_to_tell": 9}, "mean_difference": -1.69, "mean_absolute_difference_as_percent_of_the_mean_size": 2.9, "mean_absolute_difference_in_changes_between_members_as_percent_of_their_mean_size": 29.2}, "ωB97M-V in C-PCM against ωB97M-V": {"on_each_member's_sign": {"agree": 7, "disagree": 0}, "on_each_pair's_order": {"agree": 6, "disagree": 2, "too_close_to_tell": 13}, "mean_difference": 17.5, "mean_absolute_difference_as_percent_of_the_mean_size": 29.1, "mean_absolute_difference_in_changes_between_members_as_percent_of_their_mean_size": 97.3}}}, {"quantity": "the path's highest free energy above the separate reactants at 25 °C, in kJ/mol", "methods_and_checks": ["Each cluster is a free molecule, whose name gives the bond that breaks after a dash, or as atoms 1 and 2 of its SMILES, and one step's rate isn't a film's etch rate. The functionals' values are def2-TZVPD single points by PySCF 2.15.1, in SMD water unless another continuum is named, on B3LYP-D4's structures, which a learned potential proposed, and with B3LYP-D4's vibrations. Any CCSD(T) is Psi4 1.11's DLPNO, with MP2's correction to the basis limit and ωB97M-V's solvation. The separate reactants are the cluster alone, and the etchant with its waters, each at 1 mol/L but for water, which is pure. Every method's barrier is along the path whose top is the lowest found by ωB97M-V, though it may start from a minimum beside that path, and every method's highest free energy is on that same path, which needn't be the lowest by the other methods. These calculations missed their check against measurements. ωB97M-V's barriers are 13 kJ/mol (17%) off on average for molecules in water, and order 49 of 53 clearly different pairs rightly, but its differences are about as far off as the measured ones are large. Against films' etch rates it's 27 kJ/mol (30%) off for Si, Ge and their compounds, and 44 (54%) too low for metals' oxides. It orders only 24 of 35 clear pairs of films rightly, and wrongly makes nitride faster than silica in dilute HF, and Ge slower than Si in H₂O₂.", "A metal starts with at most four neighbours here, fewer than it has in many solids, and so may react far more easily than its film. Its levels include its uptake of water, which is taken to be fast, so they aren't like for like with a nonmetal's. It can take up only the case's own few waters, which it shares with any second metal, so it may still have too few.", {"for": ["OH⁻", "H₃O⁺ (hydrolysis)", "F⁻", "HF₂⁻"], "about": "The continuum alone hydrates a small ion too weakly, so with few waters the separate reactants lie too high, by tens of kJ/mol where there are none, and the levels above them are too low. The barrier can still be much higher, with so little water to carry a proton or hydrate the group that leaves."}, {"for": ["OH⁻", "H₃O⁺ (hydrolysis)"], "about": "Water's own path also runs in such a bath, so a barrier above water's doesn't mean that this etchant slows the step."}], "members": [{"member": "water", "ωB97M-V": 9.2, "PBE0-D3(BJ)": 14.2, "r²SCAN-D4": 5.2, "LC-ωPBE-D3(BJ)": 11.8, "ωB97M-V in C-PCM": -0.3}, {"member": "OH⁻", "ωB97M-V": -48.8, "PBE0-D3(BJ)": -39.5, "r²SCAN-D4": -50.1, "LC-ωPBE-D3(BJ)": -42.8, "ωB97M-V in C-PCM": -86.4}, {"member": "H₃O⁺ (hydrolysis)", "ωB97M-V": -27.4, "PBE0-D3(BJ)": -18.0, "r²SCAN-D4": -21.7, "LC-ωPBE-D3(BJ)": -25.0, "ωB97M-V in C-PCM": -26.5}, {"member": "HF", "ωB97M-V": -11.0, "PBE0-D3(BJ)": -4.4, "r²SCAN-D4": -14.9, "LC-ωPBE-D3(BJ)": -7.3, "ωB97M-V in C-PCM": -21.8}, {"member": "F⁻", "ωB97M-V": -33.5, "PBE0-D3(BJ)": -26.9, "r²SCAN-D4": -39.0, "LC-ωPBE-D3(BJ)": -28.0, "ωB97M-V in C-PCM": -55.5}, {"member": "HF₂⁻", "ωB97M-V": -7.2, "PBE0-D3(BJ)": -1.0, "r²SCAN-D4": -16.3, "LC-ωPBE-D3(BJ)": -0.7, "ωB97M-V in C-PCM": -19.1}, {"member": "H₃PO₄", "ωB97M-V": -48.1, "PBE0-D3(BJ)": -50.7, "r²SCAN-D4": -55.4, "LC-ωPBE-D3(BJ)": -51.9, "ωB97M-V in C-PCM": -52.5}], "agreement": {"margin": 4.0, "all methods": {"on_each_member's_sign": {"agree": 5, "disagree": 0, "too_close_to_tell": 2}, "on_each_pair's_order": {"agree": 17, "disagree": 1, "too_close_to_tell": 3}}, "PBE0-D3(BJ) against ωB97M-V": {"on_each_member's_sign": {"agree": 6, "disagree": 0, "too_close_to_tell": 1}, "on_each_pair's_order": {"agree": 19, "disagree": 0, "too_close_to_tell": 2}, "mean_difference": 5.79, "mean_absolute_difference_as_percent_of_the_mean_size": 24.7, "mean_absolute_difference_in_changes_between_members_as_percent_of_their_mean_size": 16.2}, "r²SCAN-D4 against ωB97M-V": {"on_each_member's_sign": {"agree": 7, "disagree": 0}, "on_each_pair's_order": {"agree": 19, "disagree": 0, "too_close_to_tell": 2}, "mean_difference": -3.63, "mean_absolute_difference_as_percent_of_the_mean_size": 19.9, "mean_absolute_difference_in_changes_between_members_as_percent_of_their_mean_size": 20.8}, "LC-ωPBE-D3(BJ) against ωB97M-V": {"on_each_member's_sign": {"agree": 6, "disagree": 0, "too_close_to_tell": 1}, "on_each_pair's_order": {"agree": 18, "disagree": 0, "too_close_to_tell": 3}, "mean_difference": 3.27, "mean_absolute_difference_as_percent_of_the_mean_size": 16.5, "mean_absolute_difference_in_changes_between_members_as_percent_of_their_mean_size": 14.7}, "ωB97M-V in C-PCM against ωB97M-V": {"on_each_member's_sign": {"agree": 6, "disagree": 0, "too_close_to_tell": 1}, "on_each_pair's_order": {"agree": 18, "disagree": 0, "too_close_to_tell": 3}, "mean_difference": -13.6, "mean_absolute_difference_as_percent_of_the_mean_size": 52.4, "mean_absolute_difference_in_changes_between_members_as_percent_of_their_mean_size": 55.0}}}, {"quantity": "the free energy of the whole reaction with the neutral reagent, between separate molecules with no explicit water at 25 °C, in kJ/mol", "methods_and_checks": ["Each cluster is a free molecule, whose name gives the bond that breaks after a dash, or as atoms 1 and 2 of its SMILES, and one step's rate isn't a film's etch rate. The functionals' values are def2-TZVPD single points by PySCF 2.15.1, in SMD water unless another continuum is named, on B3LYP-D4's structures, which a learned potential proposed, and with B3LYP-D4's vibrations. Any CCSD(T) is Psi4 1.11's DLPNO, with MP2's correction to the basis limit and ωB97M-V's solvation. The separate reactants are the cluster alone, and the etchant with its waters, each at 1 mol/L but for water, which is pure.", "Against eight measured equilibria, ωB97M-V's net reactions are 28 kJ/mol (109%) too favourable for the four in which HF replaces a borate's OH, and 6 (47%) off on average for the rest.", {"for": ["HF"], "about": "Against the NBS tables (Wagman et al., J. Phys. Chem. Ref. Data 11, Suppl. 2, 1982), ωB97M-V in SMD hydrates a lone HF 14 kJ/mol (43%) too weakly, and a water 4 kJ/mol (16%) too strongly, which by itself makes the side with HF too high."}], "members": [{"member": "water", "ωB97M-V": 4.7, "PBE0-D3(BJ)": 6.4, "r²SCAN-D4": 6.4, "LC-ωPBE-D3(BJ)": 4.1, "CCSD(T)": 12.6, "ωB97M-V in C-PCM": 1.8}, {"member": "HF", "ωB97M-V": -49.7, "PBE0-D3(BJ)": -47.3, "r²SCAN-D4": -50.1, "LC-ωPBE-D3(BJ)": -52.9, "CCSD(T)": -40.8, "ωB97M-V in C-PCM": -46.7}, {"member": "H₃PO₄", "ωB97M-V": -20.6, "PBE0-D3(BJ)": -20.7, "r²SCAN-D4": -17.9, "LC-ωPBE-D3(BJ)": -24.4, "CCSD(T)": -14.8, "ωB97M-V in C-PCM": -9.7}], "agreement": {"margin": 4.0, "all methods": {"on_each_member's_sign": {"agree": 2, "disagree": 0, "too_close_to_tell": 1}, "on_each_pair's_order": {"agree": 3, "disagree": 0}}, "PBE0-D3(BJ) against ωB97M-V": {"on_each_member's_sign": {"agree": 3, "disagree": 0}, "on_each_pair's_order": {"agree": 3, "disagree": 0}, "mean_difference": 1.33, "mean_absolute_difference_as_percent_of_the_mean_size": 5.6, "mean_absolute_difference_in_changes_between_members_as_percent_of_their_mean_size": 4.6}, "r²SCAN-D4 against ωB97M-V": {"on_each_member's_sign": {"agree": 3, "disagree": 0}, "on_each_pair's_order": {"agree": 3, "disagree": 0}, "mean_difference": 1.33, "mean_absolute_difference_as_percent_of_the_mean_size": 6.4, "mean_absolute_difference_in_changes_between_members_as_percent_of_their_mean_size": 5.7}, "LC-ωPBE-D3(BJ) against ωB97M-V": {"on_each_member's_sign": {"agree": 3, "disagree": 0}, "on_each_pair's_order": {"agree": 3, "disagree": 0}, "mean_difference": -2.53, "mean_absolute_difference_as_percent_of_the_mean_size": 10.1, "mean_absolute_difference_in_changes_between_members_as_percent_of_their_mean_size": 5.9}, "CCSD(T) against ωB97M-V": {"on_each_member's_sign": {"agree": 3, "disagree": 0}, "on_each_pair's_order": {"agree": 3, "disagree": 0}, "mean_difference": 7.53, "mean_absolute_difference_as_percent_of_the_mean_size": 30.1, "mean_absolute_difference_in_changes_between_members_as_percent_of_their_mean_size": 5.7}, "ωB97M-V in C-PCM against ωB97M-V": {"on_each_member's_sign": {"agree": 2, "disagree": 0, "too_close_to_tell": 1}, "on_each_pair's_order": {"agree": 3, "disagree": 0}, "mean_difference": 3.67, "mean_absolute_difference_as_percent_of_the_mean_size": 22.4, "mean_absolute_difference_in_changes_between_members_as_percent_of_their_mean_size": 25.4}}}]}